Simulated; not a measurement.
{"formula": "GaAl3N4", "space_group": "P-43m", "property": "Bader charges", "method": {"name": "r²SCAN, with Bader's analysis of the density", "program": "our DFT code", "known_error": "In our tests on over 100 crystals, our DFT code's and VASP's mean charges of an element differed by 0.01 e in the median, and by about 0.3 e at most, in perchlorates, where our DFT code's match a calculation with all the electrons."}, "notes": ["A Bader charge is not an oxidation state: in a salt it's usually smaller, and in an alloy it also counts how the atoms share the space.", "Our own script averages the atoms' charges, and gives any maximum of the density on a bond between two like atoms of a non-metal or metalloid to those atoms.", "The remaining notes are on the crystal's structure and ground state.", "The gap in r²SCAN is typically 20 to 30% too narrow, by our tests."], "caution": "The crystal's structure or ground state is in some doubt; see the notes after the results.", "values": {"mean_charges_e": {"Ga": 1.62, "Al": 2.48, "N": -2.26}, "mean_basin_volumes_Å3": {"Ga": 9.2, "Al": 3.8, "N": 16.2}}, "structure": {"cell": {"a": 4.401}, "sites": [["Ga", "1a", 0, 0, 0], ["Al", "3c", 0, 0.5, 0.5], ["N", "4e", 0.2555, 0.2555, 0.2555]], "relaxed_in": "r²SCAN", "starting_structure": "a calculated one from the Open Quantum Materials Database"}, "ground_state": {"method": "r²SCAN", "program": "our DFT code", "energy_above_hull_meV_per_atom": 20, "magnetic_order": "none"}, "notes_on_the_results": {"notes": ["The remaining notes are on the crystal's structure and ground state.", "Another structure of this formula, one from Alexandria in space group Pmn2_1, lies 18 meV per atom below the crystal."]}, "run_times": {"this_property": ["Our DFT code, r²SCAN single point with Bader charges (8 atoms, 500 k-points): 7 s on 4 vCPUs (AMD EPYC)."]}}